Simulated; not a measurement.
{"property": "adsorption energy", "adsorbate": "SiMe3(OH)", "adsorbate_name": "hydroxytrimethylsilane", "adsorbate_formula": "C3H10OSi", "surface": "bare cubic TaN(100), distorted", "series": ["Adsorption of trimethylsilyl compounds, Me3SiX, on bare cubic TaN(100), distorted, changing the group X"], "definition": "The energy of the slab with one adsorbate, less those of the relaxed clean slab and the free adsorbate, so that a negative one means binding. It has no zero-point, thermal or spin–orbit term.", "method": "Plane-wave PAW DFT, with a dipole correction and Gaussian smearing of 0.2 eV, extrapolated to none. r²SCAN+rVV10 relaxed the slabs at a cutoff of 570 eV with a Γ-centred 3×3 mesh. rev-vdW-DF2 and vdW-DF2 each relaxed the lowest structure and its references again, with no search of its own (so a looser form may be lower in it) and with the slab scaled to its own lattice, at 510 eV (570 for vdW-DF2). The free adsorbate is in a box, at Γ with 0.01 eV of smearing, relaxed from a conformer that the learned potential OrbMol chose. The DFT code's cutoffs are the middle of a smooth edge, and its single points have its search for lower electronic states. The slab's runs have no spin.", "slab": "The slab was cut from the bulk crystal, with 3 atomic layers. The lowest is held at the bulk's places. The best arrangements from annealing with the learned potential PET-MAD-S were at most 0.01 eV lower in DFT. Its cell has 48 Ta and 48 N, and one adsorbate on one side, which is 0.65 per nm².", "search": "The learned potential PET-MAD with D3 and another learned potential proposed poses from 240 starts and 48 further moves. DFT took a few steps in 10 trials, and went on to relax 4. The search was for the whole molecule, and didn't look for its reactions, whose products may lie much lower. Starts were put in contact, so a barrier may lie between the gas and a structure here.", "known_errors": "Against 5 measured energies of small molecules on RuO₂, IrO₂ and TiN, r²SCAN+rVV10 failed our check. It missed them by 0.47 eV on average (41% of their mean), mostly binding too strongly. The other methods' errors in the energies were 31% in rev-vdW-DF2, 17% in vdW-DF2 and 36% in RPBE. None of those adsorbates had Si. Against the RPA on its own structures, on Cu, Ru, Mo and TiN, r²SCAN+rVV10 bound molecules more strongly by 0.42 eV on average (44%, in 38 cases), and atoms and radicals by 0.45 eV (12%, in 17). rev-vdW-DF2 did so by 21% and 13%. In 70 random cases, two searches that were at least as thorough as this one differed by over 0.05 eV in five (by up to 1.2 eV, or about 50%), and in a sixth only one of them found a minimum with the molecule whole. So a lower structure is missed in a few per cent or more. In 25 cases, 1.3 to 2 times the area moved the energy by 0.02 eV on average (1%), and 0.19 at most. On ten metallic faces two more held layers moved CO's and O's energies by 0.06 eV on average (2%), and by 0.13 at most. ", "notes": ["Real cubic TaN has vacancies. This perfect, thin slab distorts, which lifts one top N in four and lowers the energy by about 0.17 eV for each top Ta. That pattern is this cell's, not a measured one, and an adsorbate can change it.", "The energies here count from a higher, metastable form."], "adsorption_energy_eV": {"r²SCAN+rVV10": -1.46, "rev-vdW-DF2": -1.22, "vdW-DF2": -1.12}, "agreement": "The 3 functionals agree on the sign. They span 0.34 eV, or 23% of r²SCAN+rVV10's value.", "lower_product_from_another_start": {"about": "So in r²SCAN+rVV10 the whole adsorbate is at best metastable. The barrier to this wasn't calculated and may be high, and other products may lie lower.", "binding": "It is split into C3H9Si (bonded to the surface's N) and OH (bonded to the surface's Ta). Within the adsorbate 1 Si–O bond opened.", "energy_from_the_same_zero_eV": {"r²SCAN+rVV10": -1.63, "rev-vdW-DF2": -1.26, "vdW-DF2": -1.2}}, "log10_of_the_desorption_rate_per_s": {"about": "Only an estimate, which takes the binding energy for the barrier. Its prefactor of 1e16 per second is assumed, and could be off by two or three powers of ten. Each 0.1 eV of error in the energy is about another, and r²SCAN+rVV10 mostly binds too strongly, so the true rate is probably higher, and may lie outside the range. A reaction may come first.", "150 °C": {"r²SCAN+rVV10": -1, "range_over_the_functionals": [-1, 3]}, "300 °C": {"r²SCAN+rVV10": 3, "range_over_the_functionals": [3, 6]}}, "in_r²SCAN+rVV10": {"geometry": {"about": "A bond here is a distance within 0.4 Å of the sum of two covalent radii, or 0.3 Å with H.", "binding": "Its O is bonded to 1 Ta of the surface.", "bonds_to_the_surface": {"adsorbate O (which had bonds to 1 H and 1 Si) to surface Ta (which had 5 N among its neighbours)": {"ang": [2.21], "bond_index_ICOBI": [0.35]}}, "height_of_its_lowest_O_over_the_outermost_N_ang": 1.54, "its_most_changed_bonds_free_and_adsorbed_ang": {"Si–O": [[1.657, 1.693]], "O–H": [[0.958, 0.979]]}, "angles_free_and_adsorbed_deg": {"at its bonded O": [[117.7], [119.3]]}, "largest_move_in_the_slab_but_for_H_ang": {"N": 0.09}, "shortest_distance_to_its_periodic_images_ang": 8.18}, "parts_of_the_energy_eV": {"straining_the_slab": 0.1, "straining_the_adsorbate": 0.1, "joining_the_two_in_those_shapes": -1.66}, "rVV10's_term_within_the_whole_eV": -0.46, "bader_charges_e": {"net_on_the_adsorbate's_atoms": -0.03, "at_its_closest_bonds_before_and_after": {"adsorbate O (which had bonds to 1 H and 1 Si)": [-1.43, -1.47], "surface Ta (which had 5 N among its neighbours)": [1.81, 1.9]}}, "dipole_of_the_free_adsorbate_debye": 1.27, "work_function_clean_and_covered_eV": [3.35, 2.71], "d_band_centre_of_the_clean_site_from_the_fermi_level_eV": {"Ta": 0.54}, "structure": {"about": "In Å, from the slab's nearest atom, with z along the outward normal.", "cell_ang": [[12.409, 0.0, 0.0], [0.0, 12.409, 0.0], [0.0, 0.0, 26.0]], "adsorbate": ["Si -2.20 -2.40 2.80", "C -4.01 -2.01 2.92", "H -4.44 -2.40 3.84", "H -4.58 -2.46 2.09", "H -4.18 -0.93 2.90", "C -1.26 -1.79 4.29", "H -0.19 -1.99 4.19", "H -1.60 -2.29 5.20", "H -1.39 -0.71 4.43", "C -1.89 -4.21 2.50", "H -2.09 -4.81 3.39", "H -2.56 -4.59 1.72", "H -0.85 -4.39 2.20", "O -1.57 -1.53 1.50", "H -0.87 -0.86 1.66"], "nearest_atoms_of_the_slab": ["N 0.00 0.00 0.00", "Ta -1.49 -1.53 -0.71", "Ta -1.44 -4.78 -0.77", "N -6.20 -3.13 -0.07", "N -3.10 -3.15 -0.63", "N -3.16 -6.24 -0.63", "Ta -4.80 -1.65 -0.78", "N 0.04 -3.15 -0.47", "N -0.03 -6.25 -0.06", "N -3.17 -0.02 -0.64", "Ta 1.39 -1.46 -0.74", "Ta -4.80 -4.61 -0.78", "Ta -1.44 1.42 -0.76", "Ta 1.41 -4.82 -0.75", "N -6.26 -0.03 -0.45"]}}, "as_the_other_functionals_relaxed_it": {"rev-vdW-DF2": {"lattice_longer_by_percent": 0.4, "bond_from_its_O_to_Ta_ang": 2.23}, "vdW-DF2": {"lattice_longer_by_percent": 2.9, "bond_from_its_O_to_Ta_ang": 2.29, "note": "Relaxed again without the adsorbate, its slab ended 0.05 eV below its first form in this functional, and its energies count from that lower one."}}, "orbital_levels_from_the_vacuum_eV": {"about": "An empty level within 1.2 eV of the vacuum is left out.", "r²SCAN+rVV10": {"free_adsorbate": {"highest_filled": -6.87}}}, "runs_below": "They are those on the slab with its adsorbate, and any that ran out of memory. The references' had like inputs, and are left out with their warnings. The first steps were stopped after six on purpose, which the DFT code can call a failure.", "run_times": ["run in the DFT code that needed more memory, 17 runs: 126 to 740 s each on 8 vCPUs (AMD EPYC, Intel Xeon).", "relaxations with a learned potential, and not DFT (111 atoms): 24 s on one shared H100.", "search for poses with the learned potential PET-MAD-S 1.6.0 and D3 (111 atoms): 1,027 s on 16 vCPUs (Intel Xeon).", "r²SCAN+rVV10 first steps from several poses in the DFT code, 3 runs (111 atoms): 2,002 to 6,013 s each on 16 vCPUs (Intel Xeon).", "r²SCAN+rVV10 relaxation, 4 runs (111 atoms): 796 to 2,833 s each on 16 vCPUs (AMD EPYC, Intel Xeon).", "r²SCAN+rVV10 single point, 3 runs (111 atoms): 513 to 1,655 s each on 16 vCPUs (AMD EPYC, Intel Xeon).", "rev-vdW-DF2 relaxation, 2 runs (111 atoms): 828 to 3,500 s each on 16 vCPUs (AMD EPYC, Intel Xeon).", "rev-vdW-DF2 single point, 2 runs (111 atoms): 213 to 386 s each on 16 vCPUs (Intel Xeon).", "vdW-DF2 relaxation, 2 runs (111 atoms): 1,874 to 1,956 s each on 16 vCPUs (Intel Xeon).", "vdW-DF2 single point, 2 runs (111 atoms): 166 to 339 s each on 16 vCPUs (AMD EPYC, Intel Xeon)."]}